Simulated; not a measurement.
{"formula": "Co4Ni", "space_group": "I4/m", "property": "surface energy and work function", "of": {"face": "(1 0 1)", "termination": "half a plane of Ni, with Co at 0.60 Å beneath it as cut"}, "method": {"name": "r²SCAN on a slab", "program": "dft", "known_error": "In our r²SCAN tests on four faces of Fe and Ni, work functions were 0.25 to 1.0 eV too low, and Fe's mean surface energy matched measurement; other magnets' are untested."}, "notes": ["The slab was started in the crystal's magnetic order, and no other was tried at the face.", "The surface stress is rough: in our test on one face of a metal, it went from 0.8 to 1.9 N/m with the mesh and the thickness.", "The moments are sizes, for each element's outermost atoms, however deep those lie. Each is within a sphere whose radius is about 0.4 of its atom's shortest bond, so a change in that bond at the face changes the value by that alone.", "The cut leaves half of one plane on each side, and a face that ends in a whole plane can have very different values.", "The cut breaks 38.8 Co–Co (2.47 to 2.48 Å) and 33.3 Co–Ni (2.47 Å) bonds per nm², for the two new faces together.", "The slab is bare and stoichiometric. A learned potential (PET-OMat) chose its cut and starting positions, from which r²SCAN relaxed it. A reconstruction may have been missed, and no other thickness was tried.", "The remaining notes are on the crystal's structure and ground state.", "r²SCAN puts the magnetic metals Cr, Fe and Co too low in energy beside many of their compounds, so one that has been made can seem unstable, most of all where that element is among its competing phases.", "r²SCAN can give a metal moments that are too large, or that the real one lacks, and can choose the wrong order."], "structure": {"cell": {"a": 5.51, "c": 3.525}, "sites": [["Co", "8h", 0.2011, 0.4001, 0], ["Ni", "2a", 0, 0, 0]], "relaxed_in": "r²SCAN", "starting_structure": "a calculated one from the Alexandria database", "slab": {"atoms": 40, "thickness_A": 11.9, "surface_cell": {"a": 4.28, "b": 8.55, "gamma": 99.8}}}, "values": {"surface_energy_J_per_m2": 2.74, "work_function_eV": 4.41, "tensile_surface_stress_averaged_over_directions_N_per_m": 1.8, "outer_atoms_move_out_from_slab_middle_A": {"Ni": -0.14}, "moment_within_spheres_of_topmost_atoms_μB": {"Ni": 0.88, "Co": 2.08}, "their_moment_within_spheres_in_the_crystal_μB": {"Ni": 0.73, "Co": 1.97}}, "ground_state": {"method": "r²SCAN", "program": "dft", "energy_above_hull_meV_per_atom": 27, "magnetic_order": "ferromagnetic"}, "notes_on_the_results": {"notes": ["Another cut of this face gives 2.71 J/m²."]}, "run_times": {"this_property": ["The learned potential PET-OMat, first guess at the structure, which DFT may not use (5 atoms): 14 s on 4 vCPUs (AMD EPYC).", "The learned potential PET-OMat, screening and relaxations of candidate slabs, 3 runs (at most 96 atoms): from 24 s (1 face) to 82 s (15 faces) on 16 vCPUs (AMD EPYC), summing to 2.3 min.", "r²SCAN relaxation in a fixed cell, 5 runs (spin-polarised, cell with vacuum): from 54 s (15 atoms, 121 k-points, 5 steps) to 3.1 min (40 atoms, 45 k-points, 4 steps) on 16 vCPUs (AMD EPYC), summing to 8.5 min.", "r²SCAN single point, 10 runs (spin-polarised): from 54 s (5 atoms, 3,861 k-points) to 4.0 min (40 atoms, 91 k-points, cell with vacuum) on 16 vCPUs (AMD EPYC), summing to 17 min.", "Together these used 7.4 vCPU-hours.", "These runs were for 5 cuts of its faces together."]}}